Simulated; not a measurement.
{"material": "amorphous B₅₄N₄₆ at 2.151 g/cm³", "nominal_atomic_percent": {"B": 54.0, "N": 46.0}, "how_its_cells_were_made": "Learned potentials (NEPs) cooled 6 melts of about 100 atoms (starting temperature 4000 to 4400 K) at 8.8 to 560 K/ps, at the stated density. Of several coolings of each, the amorphous one of lowest energy was annealed by the learned potential PET-MAD. The amorphous ones were 4 from NEP89. VASP, in r²SCAN+rVV10 without spin, then relaxed each glass's atoms at 0 K. Springs hindered gas molecules from forming while it was hot. The density is an input. So fast a quench leaves far more dangling bonds than a real film has, and the composition may really crystallise or unmix.", "cell": "Number 3 of 4. One cell's values scatter about the glass's.", "atoms_in_the_cell": {"B": 54, "N": 46}, "structure": {"method": "A learned potential's quench, last relaxed in r²SCAN+rVV10 by our DFT code.", "cubic_cell_side_angstrom": 9.824, "positions_angstrom": {"B": [[0.15, 7.56, 3.46], [5.39, 3.81, 3.94], [9.03, 6.33, 8.64], [4.4, 6.4, 1.68], [1.5, 5.65, 8.56], [6.77, 2.09, 5.37], [6.96, 8.77, 9.33], [4.85, 9.07, 7.46], [6.51, 3.31, 9.66], [1.96, 7.1, 5.68], [2.52, 6.98, 0.47], [3.81, 9.65, 4.42], [0.76, 9.79, 5.78], [9.16, 9.03, 0.27], [1.68, 9.2, 0.36], [4.1, 7.66, 6.89], [0.62, 8.06, 5.22], [1.81, 0.78, 8.16], [7.56, 7.2, 9.74], [4.33, 1.91, 4.4], [5.78, 1.17, 8.6], [6.37, 9.69, 4.64], [6.08, 4.63, 1.61], [2.32, 2.39, 0.53], [6.78, 5.24, 8.08], [2.18, 2.83, 3.75], [7.66, 1.23, 0.38], [9.51, 5.61, 2.16], [1.69, 5.44, 3.75], [2.97, 8.33, 2.48], [1.26, 9.26, 4.1], [4.04, 3.15, 2.2], [8.43, 3.4, 1.34], [1.16, 2.24, 6.21], [7.0, 9.57, 6.99], [2.16, 8.04, 8.13], [9.26, 2.92, 5.05], [5.74, 5.71, 5.87], [4.77, 0.72, 6.54], [7.8, 8.59, 3.01], [6.8, 6.96, 1.52], [0.17, 4.45, 6.89], [0.9, 3.54, 2.26], [7.61, 4.24, 6.26], [5.33, 8.18, 3.07], [0.88, 2.18, 4.58], [9.11, 8.38, 6.13], [3.1, 4.55, 0.31], [1.85, 3.27, 8.31], [0.17, 1.42, 1.08], [5.81, 3.05, 7.45], [8.68, 0.75, 4.36], [3.95, 5.85, 5.08], [8.76, 6.97, 1.41]], "N": [[2.64, 7.71, 6.8], [3.3, 5.86, 0.94], [4.19, 7.55, 2.5], [7.68, 6.03, 8.85], [3.47, 2.36, 3.32], [5.75, 5.98, 1.41], [2.54, 6.04, 4.83], [5.65, 2.46, 4.44], [5.21, 3.88, 2.49], [7.17, 3.95, 0.96], [6.91, 5.48, 6.63], [6.8, 3.08, 6.45], [2.11, 9.32, 8.78], [6.03, 4.06, 8.53], [1.94, 6.92, 8.99], [7.87, 9.65, 0.15], [2.3, 8.22, 1.2], [5.16, 9.13, 4.1], [0.41, 0.66, 4.41], [3.44, 3.27, 0.88], [6.52, 1.85, 9.61], [6.62, 7.95, 2.52], [0.6, 6.22, 3.16], [2.64, 9.18, 3.62], [3.85, 0.93, 5.36], [1.85, 4.16, 3.17], [2.08, 1.99, 8.92], [0.21, 5.58, 7.87], [9.47, 4.19, 1.95], [9.01, 8.04, 2.51], [8.68, 1.99, 1.03], [8.99, 4.14, 5.87], [1.23, 0.86, 6.8], [9.12, 7.51, 9.79], [1.25, 2.3, 1.47], [1.19, 3.41, 7.05], [2.19, 4.49, 9.0], [4.67, 6.66, 6.08], [8.15, 8.81, 6.89], [0.42, 0.06, 0.66], [5.01, 1.83, 7.62], [7.68, 9.57, 4.03], [6.07, 9.47, 8.32], [8.19, 1.98, 4.82], [6.33, 0.53, 5.95], [5.12, 4.99, 4.73]]}}, "density": {"method": "It's an input.", "g_per_cm3": 2.15}, "pressure": {"method": "The static pressure at that density, in r²SCAN+rVV10 by our DFT code.", "known_error": "It was within 1.5 GPa of VASP's in 19 films. It depends on the quench, and isn't a prediction of a deposited film's stress.", "gpa": 1.2}, "thermal_conductivity": {"method": "Calculated by the harmonic theory of Allen and Feldman, in r²SCAN+rVV10 without spin, by our plane-wave PAW DFT code. That relaxed the cell's atoms again at its volume, to 0.003 eV/Å, and found its force constants by perturbation theory, at 500 eV and the k-point (¼, ¼, ¼). They were interpolated to 4×4×4 wavevectors, with the long-ranged forces of the Born charges. A mode's diffusivity sums its couplings to the others by the heat flux, and we gave that sum's delta function a Gaussian's standard deviation of 2.4 meV, which is four spacings of the lower half of the modes. The modes have Bose–Einstein statistics, and the structure is frozen at every temperature. Anharmonicity, the long free paths of sound waves, any electrons' heat and a film's interfaces are left out.", "known_error": "It failed its check, and can read far too low. For 17 films of silicon nitride, silicon and carbon at room temperature, it gave a median 0.7 of the measured value, and 0.4 to 1.0 for eight in ten. It told them apart no better than one constant does. Hydrogenated silicon came out at a third of the measured value, and a bulk diamond-like carbon at under a tenth. Three carbon films read 0.8 to 1.5 at room temperature, and 0.4 to 0.9 at 100 K.", "cautions": ["Some of these results are doubtful; see the notes after them."], "at_300_k_w_per_m_k": 1.47, "along_x_y_and_z_at_300_k_w_per_m_k": [1.34, 1.77, 1.3], "by_temperature_w_per_m_k": {"100 K": 0.412, "150 K": 0.696, "200 K": 0.981, "250 K": 1.24, "300 K": 1.47, "400 K": 1.83, "500 K": 2.07, "600 K": 2.24}, "notes_on_the_results": {"cautions": ["In this cell, halving or doubling the Gaussian changes the value at 100 K by 14%."]}}, "dielectric_response": {"method": "Perturbation theory in r²SCAN+rVV10 by our DFT code, on a shifted 2×2×2 mesh, with the ions' part from the harmonic modes at Γ. One soft mode can dominate that part in a cell.", "known_error": "These weren't checked against measurements, and defect levels in a quenched cell's gap can inflate them. In 16 cells the electronic constant was a median 7% above that of a method in VASP, and the static one 11%.", "electronic_dielectric_constant": 4.42, "static_dielectric_constant": 6.36, "mean_born_charges_e": {"B": 1.78, "N": -2.09}}, "notes_on_the_results": {"remarks": ["2 of the 6 melts ended with crystallites or stacked layers, and are left out."]}, "run_times": ["r²SCAN+rVV10 relaxation, perturbation theory with a field and Allen–Feldman sums in our DFT code (100 atoms): 530 s on 16 vCPUs (AMD EPYC)."]}